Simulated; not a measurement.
{"formula": "Al2V4O9", "space_group": "C2/c", "property": "vacancy", "of": {"defect": "V vacancy", "charge": 0}, "method": {"name": "r²SCAN+U (U = 1 eV on V) supercell, relaxed in a fixed cell", "program": "dft", "known_error": ""}, "notes": ["Only the neutral defect was calculated, though in a crystal with a gap a charged one may cost less.", "An element's sites are numbered in the order in which the structure lists them.", "The remaining notes are on the crystal's structure and ground state.", "In our tests on oxides, the gap in r²SCAN with a U missed measured ones by 0.5 eV on average, and was about as often too wide as too narrow.", "r²SCAN+U can choose the wrong magnetic order, or give one to a crystal that really has none.", "With a U, an order of the d orbitals can distort a crystal far more than it really does."], "caution": "The crystal's structure or ground state is in some doubt; see the notes after the results.", "values": {"formation_energy_with_its_atom_put_in_its_element_eV": null, "element_as": null, "change_of_net_moment_muB": null}, "structure": {"cell": {"a": 8.612, "b": 4.951, "c": 13.522, "beta": 90.79}, "sites": [["Al", "8f", 0.001, 0.0047, 0.1504], ["V", "8f", 0.1643, 0.5, 0.0169], ["V", "8f", 0.165, 0.4909, 0.8139], ["O", "4e", 0, 0.2917, 0.25], ["O", "8f", 0.0098, 0.3272, 0.914], ["O", "8f", 0.1467, 0.1419, 0.7525], ["O", "8f", 0.1605, 0.1953, 0.4141], ["O", "8f", 0.1735, 0.1471, 0.0859]], "relaxed_in": "r²SCAN+U (U = 1 eV on V)", "starting_structure": "a calculated one from the Alexandria database"}, "ground_state": {"method": "r²SCAN+U", "program": "dft", "energy_above_hull_meV_per_atom": 30, "magnetic_order": "antiferromagnetic", "kind_of_order_is_decided_in_this_method": false}, "notes_on_the_results": {"notes": ["Its energy isn't settled. It changes how the orbitals are filled over 5.2 Å away, so the supercell has left the crystal's state. In a supercell of 120 atoms that repeats every 9.9 Å, the calculation gave 3.90 eV for the vacancy on V1, against V's fitted energy. The vacancy is set against the supercell relaxed without it, which lies 0.20 eV under the undistorted crystal. The cell's net moment changed by 3.00 μB. A lone vacancy's energy in this crystal may be very different, so nothing here counts as a value. A learned potential (PET-OMat) gave DFT its first guess. Five further starting structures for DFT, on one of the sites, had a new bond or two between the vacancy's anions, or one anion moved into the empty site. Those gave no clearly lower form.", "The remaining notes are on the crystal's structure and ground state.", "The crystal's relaxation began in space group P-3c1 with 30 atoms in the primitive cell, and didn't keep that symmetry.", "The magnetic order is undecided, since the states that were compared may fill their orbitals differently.", "In rougher runs, whose k-points may differ, another magnetic order lies only 2.2 meV per V above the one that is given, and has a gap in r²SCAN+U that is about 0.5 eV wider.", "Against the structure on which the magnetic orders were first compared, the lowest one's relaxation shifts atoms by up to 0.05 Å."]}, "run_times": {"this_property": ["The learned potential PET-OMat, relaxations of a supercell with a vacancy (119 atoms, 2 defect positions): 2.3 min on 16 vCPUs (AMD EPYC).", "r²SCAN+U relaxation in a fixed cell, 28 runs (15 k-points, spin-polarised): from 6.8 min (120 atoms, 7 steps) to 41 min (119 atoms, 51 steps) on 16 vCPUs, summing to 11 h.", "r²SCAN+U single point, 9 runs (spin-polarised): from 21 s (60 atoms, 30 k-points) to 8.7 min (120 atoms, 36 k-points) on 16 vCPUs (AMD EPYC), summing to 44 min.", "Together these used 195 vCPU-hours.", "Its runs, timed or not, include those on the perfect crystal, but not any shared ones behind its element's energy."]}}